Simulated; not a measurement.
{"formula": "C40H26K2O8", "space_group": "C2/c", "property": "band gap", "method": {"name": "HSE06, without phonons or spin–orbit coupling, but for the values that name the coupling", "program": "dft", "known_error": "In our tests on 150 semiconductors to which it gave 1 to 4 eV, HSE06 missed the measured gap by 0.3 eV on average, and was up to about 1 eV too narrow in ionic ones."}, "notes": ["Coordinates of k are in the reciprocal axes of the conventional cell."], "values": {"band_gap_eV": 3.35, "gap_type": "indirect, but nearly direct", "valence_top_at": "zone-boundary point k = (0, 0, 0.5)", "conduction_bottom_at": "zone-boundary point k = (0.5, 0.5, −0.5)", "least_direct_gap_eV": 3.36, "least_direct_gap_at": "zone-boundary point k = (0.5, 0.5, −0.5)", "band_gap_with_spin_orbit_eV": 3.35}, "structure": {"cell": {"a": 34.844, "b": 6.861, "c": 5.947, "beta": 97.21}, "sites": [["K", "4e", 0, 0.2045, 0.25], ["H", "4e", 0, 0.6471, 0.25], ["H", "8f", 0.0801, 0.3902, 0.406], ["H", "8f", 0.1185, 0.0981, 0.0291], ["H", "8f", 0.1456, 0.394, 0.3087], ["H", "8f", 0.1852, 0.108, 0.94], ["H", "8f", 0.1976, 0.382, 0.2271], ["H", "8f", 0.2378, 0.1156, 0.8681], ["C", "8f", 0.0546, 0.2363, 0.7836], ["C", "8f", 0.0948, 0.2424, 0.724], ["C", "8f", 0.1031, 0.327, 0.5225], ["C", "8f", 0.1249, 0.1634, 0.8721], ["C", "8f", 0.1406, 0.3292, 0.4684], ["C", "8f", 0.1625, 0.1696, 0.82], ["C", "8f", 0.1714, 0.2503, 0.6157], ["C", "8f", 0.2113, 0.2498, 0.5572], ["C", "8f", 0.2202, 0.3234, 0.3499], ["C", "8f", 0.2424, 0.1758, 0.7053], ["O", "8f", 0.0308, 0.3613, 0.6767], ["O", "8f", 0.0453, 0.1203, 0.9269]], "relaxed_in": "r²SCAN+rVV10", "starting_structure": "a measured one from the Crystallography Open Database"}, "ground_state": {"method": "r²SCAN+rVV10", "program": "dft", "energy_above_hull_meV_per_atom": 146, "band_gap_eV": 2.74, "magnetic_order": "none"}, "notes_on_the_results": {"notes": ["Spin–orbit coupling doesn't change the gap in r²SCAN on this structure, and so is taken not to change HSE06's."]}, "run_times": {"this_property": ["HSE06 single point with band energies (76 atoms, 20 k-points, bands at 6 k-points): 50 s on 32 vCPUs (AMD EPYC).", "r²SCAN single point, 2 runs (76 atoms): 9 s (20 k-points) and 25 s (60 k-points) on 16 vCPUs.", "r²SCAN single point with band energies, 2 runs (76 atoms, 20 k-points): 22 s (bands at 46 k-points) and 25 s (bands at 34 k-points) on 16 vCPUs.", "r²SCAN+SOC single point with band energies (76 atoms, 20 k-points, with a search for the band edges over many further k-points): 51 s on 16 vCPUs (AMD EPYC).", "Together these used 62 vCPU-minutes.", "Of these, the runs added for a study of the band edges with spin–orbit coupling (methods run: r²SCAN, r²SCAN+SOC) used 35 vCPU-minutes.", "A calculation may also rest on runs that weren't added for it."]}}